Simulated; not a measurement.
{"formula": "MnCu5Al6", "space_group": "Immm", "property": "relaxed structure and formation energy", "method": {"name": "r²SCAN", "program": "dft", "known_error": "On magnetic metals in our tests, it missed measured formation enthalpies by 0.08 eV per atom and volumes by 2% on average. Its competing phases and elements may have used any of our builds. Put on one zero, their energies agreed within 0.13 meV per atom in nine of ten, but about one magnetic run in fifty ended in another state."}, "notes": ["A learned potential took the relaxation's first steps, and DFT finished it. No distortion of lower symmetry was looked for, except any that an order of spins or orbitals brings, so the crystal may be unstable against one.", "The hull is built from a list of measured and predicted phases of these elements, in the same method. Most of those were relaxed by a learned potential and then loosely by DFT, which in a few left the potential's cell as it was.", "In our tests the cohesive energies of 22 transition metals missed by 0.4 eV per atom on average, and a compound carries its elements' errors in proportion.", "The states at the Fermi level are averaged over about 0.1 eV.", "A label such as Cu1 counts that element's sites, in the structure's order.", "The formation energy is relative to antiferromagnetic δ-Mn (lower in r²SCAN than its usual form), fcc Cu and fcc Al.", "Our list of phases has no other structure of this formula, so none was compared.", "r²SCAN can give a metal moments that are too large, or that the real one lacks, and can choose the wrong order."], "structure": {"cell": {"a": 4.102, "b": 6.064, "c": 12.473}, "sites": [["Mn", "2a", 0, 0, 0], ["Cu", "2d", 0.5, 0, 0.5], ["Cu", "4i", 0, 0, 0.3301], ["Cu", "4j", 0.5, 0, 0.1662], ["Al", "4h", 0, 0.2461, 0.5], ["Al", "8l", 0, 0.2503, 0.1656]], "relaxed_in": "r²SCAN", "before_relaxation": {"source": "a calculated one from the Alexandria database", "space_group": "Immm", "cell": {"a": 4.131, "b": 6.087, "c": 12.566}, "sites": [["Mn", "2a", 0, 0, 0], ["Cu", "2d", 0.5, 0, 0.5], ["Cu", "4i", 0, 0, 0.332], ["Cu", "4j", 0.5, 0, 0.1677], ["Al", "4h", 0, 0.2551, 0.5], ["Al", "8l", 0, 0.2473, 0.1642]]}}, "values": {"formation_energy_eV_per_atom": -0.219, "energy_above_hull_meV_per_atom": 33, "cohesive_energy_eV_per_atom": 3.91, "band_gap_eV": 0.0, "states_at_fermi_level_per_eV_per_atom": 0.22, "unenhanced_sommerfeld_coefficient_mJ_per_K2_per_mol_of_atoms": 0.51, "density_g_per_cm3": 5.72, "volume_Å3_per_atom": 12.93, "magnetic_order": "ferromagnetic", "kind_of_order_is_decided_in_this_method": true, "net_moment_μB_per_formula_unit": 2.1, "dimensions_of_bonding": 3, "is_polar": false, "nearest_neighbours_Å": {"Cu–Al": 2.54, "Mn–Al": 2.56}, "neighbours": {"Mn": "8 Al at 2.56 Å and 4 Cu at 2.92 Å", "Cu1": "8 Al (4 at 2.54 and 4 at 2.56 Å) and 4 Cu at 2.95 Å", "Cu2": "8 Al (6 at 2.55 and 2 at 2.59 Å) and 6 Cu (2 at 2.90, 2 at 2.95 and 2 at 3.03 Å)", "Cu3": "8 Al (4 at 2.55, 2 at 2.58 and 2 at 2.59 Å), 2 Cu at 2.90 Å and 2 Mn at 2.92 Å", "Al1": "6 Cu (2 at 2.54, 2 at 2.58 and 2 at 2.59 Å), 2 Mn at 2.56 Å and 5 Al (4 at 2.91 and 1 at 2.98 Å)", "Al2": "7 Cu (5 at 2.55, 1 at 2.56 and 1 at 2.59 Å), 1 Mn at 2.56 Å and 6 Al at 2.91 to 3.04 Å"}, "lowest_mixture_of_other_formulas": [{"formula": "CuAl", "space_group": "C2/m", "share_of_atoms": 0.667, "formation_energy_eV_per_atom": -0.238, "structure_is_from": "the Materials Project"}, {"formula": "MnCuAl2", "space_group": "P4/mmm", "share_of_atoms": 0.333, "formation_energy_eV_per_atom": -0.283, "structure_is_from": "the Materials Project"}], "energy_above_that_mixture_meV_per_atom": 33}, "notes_on_the_results": {"notes": ["The relaxed crystal is itself among the listed phases, one from Alexandria."]}, "run_times": {"relaxation_and_ground_state": ["The learned potential PET-OMat, first guess at the structure, which DFT may not use (12 atoms): 7 s on 4 vCPUs (Intel Xeon).", "r²SCAN single point, 5 runs (12 atoms): from 8 s (192 k-points, light settings) to 19 s (64 k-points, spin-polarised) on 4 vCPUs, summing to 69 s.", "r²SCAN single point, 14 runs (spin-polarised): from 7 s (12 atoms, 240 k-points, light settings) to 83 s (48 atoms, 144 k-points) on 16 vCPUs (AMD EPYC), summing to 5.2 min.", "r²SCAN relaxation, 3 runs (spin-polarised): from 17 s (12 atoms, 243 k-points, 7 steps) to 99 s (48 atoms, 80 k-points, 5 steps) on 16 vCPUs (AMD EPYC), summing to 2.5 min.", "r²SCAN single point with band energies (12 atoms, 560 k-points, bands at 249 k-points, spin-polarised): 27 s on 16 vCPUs (Intel Xeon).", "Together these used 2.3 vCPU-hours."]}}